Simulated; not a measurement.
{"series": "Capture at the levels of La_Hf–La_Zr in Hf₀.₅Zr₀.₅O₂ in hafnia's polar orthorhombic form, with Hf and Zr in alternate (001) planes", "what_changes": "the charge", "about": "These values are gathered from the members' own records, and the series may have further members that aren't given here. A pair of members is compared in the methods that have both. The methods disagree on it if two put it in opposite orders, each by more than any stated margin, and it's otherwise too close to tell if one is within that margin. Signs are counted likewise. A percentage is null where the mean size is within the margin. Agreement between methods doesn't show that they're right.", "quantities": [{"quantity": "the level above the valence band, in eV", "methods_and_checks": ["DFT, in supercells of 120 to 224 sites, with the screened hybrid HSE06, r²SCAN with 1/ε∞ of exact exchange (DD-r²SCAN), the middle-range hybrid HISS and plain r²SCAN. Each has its own band edges and its own curves, along the line between the two charges' minima. A small v is a vacancy. HSE06's levels passed their lab check, missing 55 measured ones, mostly in Si, Ge and GaN, by 0.13 eV on average (10% of the gap), while HISS's and r²SCAN's failed it. HSE06's differences within a host missed by 0.14 eV, nearly their own mean size, its only three in oxides were about 0.4 eV too shallow, and no gate oxide or silicon nitride was checked."], "members": [{"member": "(+2/+1)", "note": "Its own record has further notes. It's outside the gap in r²SCAN.", "HSE06": 0.53, "DD-r²SCAN": 0.9, "HISS": 0.95, "r²SCAN": -0.05}, {"member": "(+1/0)", "note": "Its own record has further notes.", "HSE06": 0.65, "DD-r²SCAN": 1.02, "HISS": 1.09, "r²SCAN": 0.05}, {"member": "(0/-1)", "note": "-1 is never the stable charge. Its own record has further notes.", "HSE06": 1.47, "DD-r²SCAN": 1.64, "HISS": 2.06, "r²SCAN": 0.4}, {"member": "(-1/-2)", "note": "-1 is never the stable charge. Its own record has further notes.", "HSE06": 0.91, "DD-r²SCAN": 1.27, "HISS": 1.32, "r²SCAN": 0.31}], "agreement": {"margin": 0.03, "all methods": {"on_each_member's_sign": {"agree": 3}, "on_each_pair's_order": {"agree": 6, "disagree": 0}}, "DD-r²SCAN against HSE06": {"on_each_member's_sign": {"agree": 4, "disagree": 0}, "on_each_pair's_order": {"agree": 6, "disagree": 0}, "mean_difference": 0.318, "mean_absolute_difference_as_percent_of_the_mean_size": 35.7, "mean_absolute_difference_in_changes_between_members_as_percent_of_their_mean_size": 19.8}, "HISS against HSE06": {"on_each_member's_sign": {"agree": 4, "disagree": 0}, "on_each_pair's_order": {"agree": 6, "disagree": 0}, "mean_difference": 0.465, "mean_absolute_difference_as_percent_of_the_mean_size": 52.2, "mean_absolute_difference_in_changes_between_members_as_percent_of_their_mean_size": 18.2}, "r²SCAN against HSE06": {"on_each_member's_sign": {"agree": 3}, "on_each_pair's_order": {"agree": 6, "disagree": 0}, "mean_difference": -0.713, "mean_absolute_difference_as_percent_of_the_mean_size": 80.1, "mean_absolute_difference_in_changes_between_members_as_percent_of_their_mean_size": 47.7}}}, {"quantity": "the mean of the two charges' relaxation energies, in eV", "methods_and_checks": ["DFT, in supercells of 120 to 224 sites, with the screened hybrid HSE06, r²SCAN with 1/ε∞ of exact exchange (DD-r²SCAN), the middle-range hybrid HISS and plain r²SCAN. Each has its own band edges and its own curves, along the line between the two charges' minima. A small v is a vacancy. These missed their lab check: 20 in HSE06, mostly in GaN, were too large by 0.17 eV on average (53% of their mean), as an offset and not a factor, though changes within a host were good to 28%."], "members": [{"member": "(+2/+1)", "note": "Its own record has further notes. HSE06's, DD-r²SCAN's and r²SCAN's rest on an extended curve.", "HSE06": 1.28, "DD-r²SCAN": 1.35, "HISS": 1.47, "r²SCAN": 0.82}, {"member": "(+1/0)", "note": "Its own record has further notes. HSE06's, DD-r²SCAN's and r²SCAN's rest on an extended curve.", "HSE06": 1.34, "DD-r²SCAN": 1.41, "HISS": 1.52}, {"member": "(0/-1)", "note": "-1 is never the stable charge. Its own record has further notes. HSE06's, DD-r²SCAN's, HISS's and r²SCAN's rest on an extended curve.", "HSE06": 3.23, "DD-r²SCAN": 3.3, "HISS": 3.91}, {"member": "(-1/-2)", "note": "-1 is never the stable charge. Its own record has further notes. HSE06's and r²SCAN's rest on an extended curve.", "HSE06": 1.3, "DD-r²SCAN": 1.31}]}, {"quantity": "the classical barrier to capturing an electron, in eV, where the level is in the gap and the curves give one under 2.5", "methods_and_checks": ["DFT, in supercells of 120 to 224 sites, with the screened hybrid HSE06, r²SCAN with 1/ε∞ of exact exchange (DD-r²SCAN), the middle-range hybrid HISS and plain r²SCAN. Each has its own band edges and its own curves, along the line between the two charges' minima. A small v is a vacancy. These missed their lab check: half of 16 in HSE06 were 0.12 to 2.3 eV where the measured activation energy is under 0.09, so a high one doesn't show that the real capture is slow."], "members": [{"member": "(+2/+1)", "note": "Its own record has further notes. HSE06's, DD-r²SCAN's and HISS's rest on an extended curve."}, {"member": "(+1/0)", "note": "Its own record has further notes. r²SCAN's rests on an extended curve."}, {"member": "(0/-1)", "note": "-1 is never the stable charge. Its own record has further notes. HSE06's and HISS's rest on an extended curve.", "HSE06": 0.0, "HISS": 0.0}, {"member": "(-1/-2)", "note": "-1 is never the stable charge. Its own record has further notes."}]}, {"quantity": "the classical barrier to capturing a hole, in eV, where the level is in the gap and the curves give one under 2.5", "methods_and_checks": ["DFT, in supercells of 120 to 224 sites, with the screened hybrid HSE06, r²SCAN with 1/ε∞ of exact exchange (DD-r²SCAN), the middle-range hybrid HISS and plain r²SCAN. Each has its own band edges and its own curves, along the line between the two charges' minima. A small v is a vacancy. These missed their lab check: half of 16 in HSE06 were 0.12 to 2.3 eV where the measured activation energy is under 0.09, so a high one doesn't show that the real capture is slow."], "members": [{"member": "(+2/+1)", "note": "Its own record has further notes. HSE06's and DD-r²SCAN's rest on an extended curve.", "HSE06": 0.08, "DD-r²SCAN": 0.02, "HISS": 0.03}, {"member": "(+1/0)", "note": "Its own record has further notes. HSE06's, DD-r²SCAN's and r²SCAN's rest on an extended curve.", "HSE06": 0.06, "DD-r²SCAN": 0.01, "HISS": 0.02}, {"member": "(0/-1)", "note": "-1 is never the stable charge. Its own record has further notes."}, {"member": "(-1/-2)", "note": "-1 is never the stable charge. Its own record has further notes. HSE06's, DD-r²SCAN's and r²SCAN's rest on an extended curve.", "HSE06": 0.01, "DD-r²SCAN": 0.0, "HISS": 0.0, "r²SCAN": 0.08}]}]}